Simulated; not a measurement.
{"step": "Mo(HCl)(NH)Cl2* → Mo(NH)Cl2* + HCl*", "face": "β-Mo₂N(001)", "about": "Part of a network of reactions for the thermal atomic layer deposition of Mo2N on itself. The slab was cut from the crystal at rev-vdW-DF2's lattice (a = 4.244, c = 7.987 Å), and is 10.3 Å thick, with its lowest 67% of atoms held and Mo and N outermost. In rev-vdW-DF2 it had the lowest surface energy of 12 endings with the film's own formula, of 8 low-index faces that aren't polar, each in its smallest cell. In rev-vdW-DF2's tests of this slab with Cl, CO and an adatom, a finer k-mesh than the energies' moved an energy of adsorption by up to 0.03 eV (1.3%), a wider cell (where the site was the same) by 0.01 eV (0.4%), and more held layers by 0.01 eV (0.6%), where the percentages are of those energies' mean size. In rev-vdW-DF2 3.5% of the bulk crystal's phonon modes are imaginary, down to 125i cm⁻¹, so it may distort, though this slab didn't. By that functional's static energies this ending would take up more N wherever the film is stable, so a lone fragment here binds to a face that would probably be partly covered. Vibrations are taken on a rigid slab, so by the reduced mass the stretch of a bond to one of its N, other than H's, can be a quarter or more too low. The film is taken to be this form of the crystal, though it may grow in another, or be amorphous.", "method": "Plane-wave PAW DFT in our DFT code. rev-vdW-DF2 made the structures and vibrations, from starts that learned potentials proposed, and r²SCAN+rVV10, optB88-vdW and RPBE are single points on those structures. optB88-vdW is close kin to rev-vdW-DF2, so their agreement shows little, and RPBE has no dispersion, so it binds large fragments too weakly. A star marks what is adsorbed. Each fragment is alone in its cell on a clean face, where a film that grows is crowded and rough. Energies are electronic, with no zero-point energy unless they say so. The slab is Mo72N36, with its lowest 72 atoms held, in a cell of 1.08 nm² by 27.5 Å, with a dipole correction. Its k-mesh is 2×2 shifted for structures and 3×3 shifted for energies, which are extrapolated from a Gaussian smearing of 0.2 eV. Each energy had a search for lower electronic states. rev-vdW-DF2's also tested for a magnet, and the other methods have spin only where it found one. Wavenumbers are with the slab held still, so by the reduced mass the stretch of a bond to one of its atoms is too low, by up to about half where that atom is much the lighter. Reactants and products are each at their lowest found, and apart, from runs that aren't among those timed here. Atoms count as bonded within 1.22 times the sum of their covalent radii plus 0.1 Å, and hollows of different stacking aren't told apart.", "search": "The learned potential PET-MAD began 36 scans and 80 guesses with the bonds half made, and refined the lowest, which it also tried at 24 other places. Another learned potential climbed from 32 copies of the lowest tops. DFT tried 3 of the lowest paths, and a lower one may exist. Moves between sites and conformers are taken to be faster than the step. One calculator jumped between all these structures, which is the likely cause of any warning on its trajectory's energy.", "known_errors": ["Against 15 barriers of small molecules on Ru, Rh, Ir and NiAl, derived from measurements (three are those of functionals that match molecular beams, one of them RPBE), the mean absolute error was 0.41 eV (46% of the mean size) in rev-vdW-DF2, 0.50 (55%) in r²SCAN+rVV10, 0.35 (39%) in optB88-vdW and 0.16 (18%) in RPBE. On average rev-vdW-DF2 put the 7 from the gas 0.56 eV (77%) too low, the 5 splittings on the surface 0.29 eV (31%) too low and the 3 recombinations 0.28 eV (22%) too high. In rev-vdW-DF2, 29 differences between them of over 0.2 eV (0.87 on average) were 58% off, and 86% had the right sign. So rev-vdW-DF2 missed our pass mark (0.2 eV and 25%, with differences under 50% off and 85% right in sign). RPBE met it. Trends between faces are barely tested. No measured case had a halogen, a precursor or a large ligand, or was on Mo or a silicide.", "In all 26 whole reactions that were checked against tabulated enthalpies (of metal halides, carbonyls and RuO₄), all four methods put the way from the gaseous precursor to the film too far uphill, by a mean 1.6 to 1.9 eV a molecule (47% to 57% of the mean size). Their spread doesn't show this error, and how it's shared among the steps is unknown.", "A random 162 steps were searched again on PET-MAD alone, about three times as hard and from another seed. In rev-vdW-DF2 its top was over 0.1 eV lower (about 14% of a typical barrier) in 24, and that much higher in 11. Only 10 of the lower ones were converged saddles that lead to the products, and those were at most 0.5 eV lower.", "As a test of the program alone, VASP made r²SCAN+rVV10 single points on the same structures for 1099 steps of smaller fragments without spin. Its barriers differed from our DFT code's by a mean 0.004 eV (0.6% of their mean size), and by at most 0.03."], "outcome": "The top is a saddle that was converged on DFT's forces, with a negative curvature along its mode. DFT relaxations from its two sides gave the structures before and after it. Those could stop at 0.05 eV/Å, so either may be a shelf and no true minimum.", "top_above_the_reactants_eV": {"rev-vdW-DF2": 0.27, "r²SCAN+rVV10": 0.41, "optB88-vdW": 0.22, "RPBE": 0.01, "range": "0.40 eV, 176% of their mean size (0.19 eV without RPBE)"}, "reaction_energy_eV": {"rev-vdW-DF2": -0.1, "r²SCAN+rVV10": -0.04, "optB88-vdW": -0.1, "RPBE": -0.12, "range": "0.08 eV, of values near zero (0.06 eV without RPBE)", "signs": "agree"}, "rates": {"about": "By transition-state theory, at kT/h over the highest in free energy of the top and the two sides, with no tunnelling, diffusion or count of equivalent paths. Where two fragments meet, a constant is per site, and is to be multiplied by both coverages. The adsorbate's atoms vibrate harmonically on a rigid slab, with imaginary modes and those under 50 cm⁻¹ raised to that, which understates the entropy of what is loosely bound.", "°C": [200, 300, 400], "forward": {"rev-vdW-DF2_zero_point_change_to_the_top_eV": -0.05, "rev-vdW-DF2_prefactor_over_the_top_at_300_°C_per_s": "2.8e+13", "log10_rate_constant_per_s": {"rev-vdW-DF2": [11.1, 11.5, 11.9], "r²SCAN+rVV10": [9.6, 10.3, 10.8], "optB88-vdW": [11.6, 12.0, 12.3], "RPBE": [13.0, 13.1, 13.1], "range": [3.4, 2.8, 2.3], "range_without_RPBE": [2.0, 1.7, 1.5]}}, "backward": {"rev-vdW-DF2_zero_point_change_to_the_top_eV": -0.01, "rev-vdW-DF2_prefactor_over_the_top_at_300_°C_per_s": "2.3e+12", "log10_rate_constant_per_s": {"rev-vdW-DF2": [8.4, 9.1, 9.6], "r²SCAN+rVV10": [7.6, 8.4, 9.0], "optB88-vdW": [9.1, 9.7, 10.1], "RPBE": [10.2, 10.5, 10.8], "range": [2.6, 2.1, 1.8], "range_without_RPBE": [1.5, 1.3, 1.1]}}}, "in_rev-vdW-DF2": {"apart": {"Mo(HCl)(NH)Cl2*": "Mo to 4 Mo and 1 N; Cl to 1 Mo (×2); N to 2 Mo", "Mo(NH)Cl2*": "Mo to 4 Mo; Cl to 1 Mo (×2); N to 1 Mo", "HCl*": "Cl to 1 Mo"}, "along_the_path": {"before": {"eV_against_the_top_on_the_structures_mesh": -0.24, "parting_Mo1–Cl2_Å": 2.65, "bonded": "Mo to 4 Mo; Cl to 1 Mo (×2); N to 1 Mo"}, "top": {"eV_against_the_top_on_the_structures_mesh": 0.0, "parting_Mo1–Cl2_Å": 3.48, "bonded": "Mo to 4 Mo; Cl to 1 Mo (×2); N to 1 Mo"}, "after": {"eV_against_the_top_on_the_structures_mesh": -0.44, "parting_Mo1–Cl2_Å": 4.66, "bonded": "Mo to 4 Mo; Cl to 1 Mo (×3); N to 1 Mo"}}, "at_the_top": {"bonds_to_the_slab_Å": {"Mo1–Mo(s)": [2.52, 2.75, 2.88, 3.0], "Cl4–Mo(s)": [2.51], "Cl5–Mo(s)": [2.45], "N6–Mo(s)": [2.02]}, "own_bonds_Å": {"Cl2–H3": 1.3, "Mo1–Cl4": 2.43, "Mo1–Cl5": 2.73, "Mo1–N6": 1.88, "N6–H7": 1.02}, "bader_charge_e": -1.08, "bader_charges_e": {"Mo1": 0.94, "Cl2": -0.32, "H3": 0.25, "Cl4": -0.59, "Cl5": -0.6, "N6": -1.15, "H7": 0.38}, "work_function_eV": {"clean": 4.15, "with_it": 3.93}, "d_band_centre_of_the_bonded_atoms_when_clean_eV": -0.3, "largest_move_of_a_slab_atom_Å": 0.2, "wavenumbers_cm-1": "44i 24 51 83 86 100 116 137 178 183 193 211 237 240 299 427 482 671 726 2695 3390", "structure_Å": "Mo1 0.00 0.00 1.65; Cl2 -1.64 -2.64 3.22; H3 -1.72 -3.17 4.40; Cl4 -1.60 1.72 2.27; Cl5 1.82 1.96 2.22; N6 1.42 -1.22 1.83; H7 1.99 -1.49 2.64; Mo(s) 1.62 1.71 -0.21; Mo(s) -1.25 -1.17 -0.20; Mo(s) 1.65 -1.23 -0.17; Mo(s) -1.33 1.73 -0.22"}}, "run_times": ["a search for a fragment's poses with the learned potential PET-MAD (115 atoms): 893 s on 16 vCPUs (Intel Xeon).", "a search for a step's saddles with the learned potential PET-MAD (115 atoms): 5,303 s on 16 vCPUs (AMD EPYC).", "rev-vdW-DF2 search for a saddle and its ends in our DFT code, with the learned potential PET-MAD choosing the steps, 2 runs (115 atoms): 2,041 to 2,202 s each on 16 vCPUs (Intel Xeon).", "rev-vdW-DF2 relaxation of a slab in our DFT code (108 atoms): 56 s on 16 vCPUs (AMD EPYC).", "rev-vdW-DF2 single point on a slab in our DFT code, with a search for lower electronic states, 3 runs (108 to 115 atoms): 31 to 1,487 s each on 16 vCPUs (AMD EPYC, Intel Xeon).", "r²SCAN+rVV10 single point on a slab in our DFT code, with a search for lower electronic states, 2 runs (108 to 115 atoms): 227 to 384 s each on 16 vCPUs (AMD EPYC, Intel Xeon).", "optB88-vdW single point on a slab in our DFT code, with a search for lower electronic states, 2 runs (108 to 115 atoms): 95 to 232 s each on 16 vCPUs (Intel Xeon).", "RPBE single point on a slab in our DFT code, with a search for lower electronic states, 2 runs (108 to 115 atoms): 62 to 122 s each on 16 vCPUs (AMD EPYC, Intel Xeon).", "searches for saddles and their ends with a learned potential, and not DFT (115 atoms): 30 s on one shared H100.", "rev-vdW-DF2 force constants of an adsorbate by finite differences in our DFT code, 2 runs (115 atoms): 414 to 1,001 s each on 16 vCPUs (AMD EPYC)."]}